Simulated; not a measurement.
{"formula": "Ga2Ti7O6", "space_group": "C2/m", "property": "dilute substitutional solute", "of": {"solute": "Ag"}, "method": {"name": "r²SCAN supercell, relaxed in a fixed cell and corrected for its strain", "program": "dft", "known_error": "In pure non-magnetic metals, plain r²SCAN missed 22 measured heats of solution by 0.13 eV on average and up to 0.5, 32 changes of volume by 0.6 Å³ and up to 3.8, with transition metals' the worst, and 18 bindings with a vacancy by 0.07 eV and up to 0.2, and all three heats at saturation were 0.3 to 0.7 eV too high; no compound was checked."}, "notes": ["One atom of Ag took the place of one of Ga or Ti or O in a supercell of 60 atoms that repeats every 9.3 Å, and the atoms were relaxed in the fixed cell. Each of eight unlike sites was calculated.", "An element's sites are numbered in the order in which the structure lists them."], "values": {"replaces": "Ga", "heat_of_solution_from_its_element_eV": 1.07, "chemical_potential_of_the_replaced_atom_for_that_heat_from_its_element_eV": -0.45, "heat_of_solution_at_saturation_eV": 1.07, "change_of_volume_Å3_per_solute_atom": 3.3}, "structure": {"cell": {"a": 17.243, "b": 2.964, "c": 7.213, "beta": 105.86}, "sites": [["Ga", "4i", 0.0619, 0, 0.6874], ["Ti", "2a", 0, 0, 0], ["Ti", "4i", 0.2101, 0, 0.6541], ["Ti", "4i", 0.3385, 0, 0.0394], ["Ti", "4i", 0.4259, 0, 0.6194], ["O", "4i", 0.2343, 0, 0.1475], ["O", "4i", 0.3108, 0, 0.5414], ["O", "4i", 0.4193, 0, 0.8831]], "relaxed_in": "r²SCAN", "starting_structure": "a calculated one from the Open Quantum Materials Database"}, "ground_state": {"method": "r²SCAN", "program": "dft", "energy_above_hull_meV_per_atom": 0, "magnetic_order": "none"}, "notes_on_the_results": {"notes": ["Its heat of solution on Ga is 1.07 eV, counted from fcc Ag (space group Fm-3m). That is for the growth of the host that favours the solute most, with a chemical potential, counted from the element at 0 K, of −0.45 eV for Ga, in equilibrium with solid TiO from the Materials Project and solid Ti₃Ga₂O from Alexandria. The heat would be 2.41 eV on Ti4, 2.57 eV on Ti3, 3.24 eV on Ti2, 3.28 eV on Ti1, 4.01 eV on O1, 4.38 eV on O3 and 5.08 eV on O2, in the growth that favours each. So those differences needn't be site preferences. The Ag prefers the site of Ga to that of Ti4 by 1.70 eV where the host is grown poorest in Ga or O, and the site of Ga to that of Ti4 by 1.07 eV where it is poorest in Ti. None of the compounds of Ag that were calculated would form first in that growth, so the heat at saturation is the same. The higher the heat at saturation, the less dissolves.", "With the Ag on Ga, relaxing moves the nearest atoms: 8 Ti by 0.04 to 0.16 Å outwards; 3 Ga by 0.04 Å inwards. The Ag ends 0.04 Å off the site, and as nearest neighbours has 8 Ti at 2.71 to 2.89 Å and 3 Ga at 2.89 to 2.92 Å. By the cell's stress and the host's bulk modulus, each atom of Ag would swell the crystal by 3.3 Å³, or 28% of a mean atom's volume. The Ag has next to no moment.", "On Ti4 the Ag would change the volume by +4.2 Å³, and has 2 O at 2.27 to 2.34 Å and 4 Ga at 2.56 to 2.59 Å. On Ti3 it would change the volume by +8.2 Å³, and has 4 O at 2.25 to 2.63 Å and 2 Ga at 2.48 Å. On Ti2 it would change the volume by +6.8 Å³, and has 5 O at 2.34 to 2.47 Å and 1 Ga at 2.41 Å. On Ti1 it would change the volume by +6.8 Å³, and has 4 O at 2.38 Å and 2 Ga at 2.75 Å. On O1 it would change the volume by +12.3 Å³, ends 1.06 Å off the site, and has 5 O at 2.34 to 2.77 Å and 4 Ti at 2.52 Å.", "No site between the atoms was calculated. Each cell was relaxed again after the Ag had been pushed 0.3 Å off its place, so that no symmetry could hold it. That gained no more than 0.02 eV. A lower form may still have been missed. Zero-point motion and the entropy of vibrations are left out."]}, "run_times": {"this_property": ["Choice of a supercell: 2 s on 16 vCPUs (AMD EPYC).", "r²SCAN single point (15 atoms, 840 k-points): 53 s on 16 vCPUs (AMD EPYC).", "r²SCAN single point, 18 runs: from 45 s (60 atoms, 3×3×3 k-mesh, spin-polarised) to 11 min (60 atoms, 210 k-points, spin-polarised) on 16 vCPUs (AMD EPYC), summing to 51 min.", "r²SCAN relaxation in a fixed cell, 25 runs (60 atoms, 3×3×3 k-mesh): from 29 s (5 steps) to 2.9 min (spin-polarised, 6 steps) on 16 vCPUs (AMD EPYC), summing to 31 min.", "Together these used 22 vCPU-hours.", "Its runs, timed or not, include those on the perfect crystal, but not any shared ones behind its elements' energies and its competing phases."]}}